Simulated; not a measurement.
{"formula": "Zr3Ni2Zn9", "space_group": "Immm", "property": "orbital make-up of the electronic states", "method": {"name": "r²SCAN, with Löwdin's projections of the states", "program": "our DFT code", "known_error": "In our tests on 61 crystals, our DFT code and VASP agreed within 0.05 eV on a centre and 1 point on a share nine times in ten, but another choice of orbitals often changes a share by 10 to 60% of itself, and typically moves a centre by 0.1 eV, or by 0.3 for an early metal's d and 0.7 for a metal's p."}, "notes": ["Our DFT code projects the states on free atoms' orbitals, made orthogonal by Löwdin's method, and our own script averages over energy, so counts and shares are approximate.", "A shell's centre is the mean energy of the middle 80% of its filled states, over all its element's atoms, and its marks are the means around their 10% and 90% points. Its count includes its share of the bonds, so a formally empty shell has one too.", "In our tests against measurement (in arXiv:1505.05245 and arXiv:2007.11150), r²SCAN put the d states of Zn and Cd 1.6 to 3.2 eV too high.", "Energies are from the Fermi level, and states are counted down to −12 eV, or −17 for Zr 4d and Zn 3d. A shell may have gaps between its marks, so its centre is a mean and needn't be a level. Weight in a distant band can pull a mark far out, and the centre too.", "Densities of states are of both spins, and are converged to about 5%, except beside narrow peaks and in dips. Those at the Fermi level are averaged over about 0.1 eV, so beside a steep edge they take in its tail.", "The rest of the states lies in shells that aren't named, such as most elements' outer s, or in no orbital, as between the atoms. Most metals' empty p shells aren't projected on, so their neighbours' counts and shares take in part of that weight."], "structure": {"cell": {"a": 4.172, "b": 8.854, "c": 11.498}, "sites": [["Zr", "2a", 0, 0, 0], ["Zr", "4i", 0, 0, 0.2992], ["Ni", "4h", 0, 0.1577, 0.5], ["Zn", "2d", 0.5, 0, 0.5], ["Zn", "8l", 0, 0.2792, 0.1332], ["Zn", "8l", 0, 0.3635, 0.3524]], "relaxed_in": "r²SCAN", "starting_structure": "a calculated one from the Alexandria database"}, "values": {"filled_shells": {"Zr 4d": {"electrons_per_atom": 3.6, "centre_eV": -1.94, "lower_mark_eV": -5.8, "upper_mark_eV": -0.3}, "Ni 3d": {"electrons_per_atom": 9.0, "centre_eV": -1.94, "lower_mark_eV": -3.1, "upper_mark_eV": -0.9}, "Zn 3d": {"electrons_per_atom": 9.9, "centre_eV": -7.43, "lower_mark_eV": -8.0, "upper_mark_eV": -6.8}}, "states_at_the_fermi_level_per_eV_per_atom": 0.54, "mean_states_per_eV_per_atom_in_ranges_from_the_fermi_level": {"−1.5 to 0 eV": 0.67, "−0.3 to 0 eV": 0.54, "0 to 0.3 eV": 0.55, "0 to 1.5 eV": 0.45}, "shares_at_the_fermi_level_percent": {"Zr 4d": 49, "Ni 3d": 15, "Zn 3d": 2, "the rest": 35}, "states_at_the_fermi_level_per_eV_per_atom_of_its_element": {"Zr 4d": 1.24, "Ni 3d": 0.55, "Zn 3d": 0.014}}, "ground_state": {"method": "r²SCAN", "program": "our DFT code", "energy_above_hull_meV_per_atom": 30, "magnetic_order": "none"}, "notes_on_the_results": {"notes": ["Within 1.5 eV of the Fermi level the density of states, per eV and atom and averaged over about 0.1 eV, is highest (0.79) at the lower end of that range. Within 1.5 eV of the Fermi level it is lowest (0.29) at +1.10 eV."]}, "run_times": {"this_property": ["Our DFT code, r²SCAN single point with density of states (14 atoms, 10×10×10 k-mesh, 17×17×17 k-mesh for the density of states): 95 s on 16 vCPUs (AMD EPYC)."]}}